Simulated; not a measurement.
{"formula": "NpRu2", "space_group": "Fd-3m", "property": "orbital make-up of the electronic states", "method": {"name": "r²SCAN, with Löwdin's projections of the states", "program": "our DFT code", "known_error": "In our tests on 61 crystals, our DFT code and VASP agreed within 0.05 eV on a centre and 1 point on a share nine times in ten, but another choice of orbitals often changes a share by 10 to 60% of itself, and typically moves a centre by 0.1 eV, or by 0.3 for an early metal's d and 0.7 for a metal's p."}, "notes": ["Our DFT code projects the states on free atoms' orbitals, made orthogonal by Löwdin's method, and our own script averages over energy, so counts and shares are approximate.", "A shell's centre is the mean energy of the middle 80% of its filled states, over all its element's atoms, and its marks are the means around their 10% and 90% points. Its count includes its share of the bonds, so a formally empty shell has one too.", "Energies are from the Fermi level, and states are counted down to −12 eV, or −17 for Np 6d. A shell may have gaps between its marks, so its centre is a mean and needn't be a level. Weight in a distant band can pull a mark far out, and the centre too.", "In reality the 5f states of Np are much changed by spin–orbit coupling and by correlation, which are left out, so their figures are only a rough guide.", "Densities of states are of both spins, and are converged to about 5%, except beside narrow peaks and in dips. Those at the Fermi level are averaged over about 0.1 eV, so beside a steep edge they take in its tail.", "The rest of the states lies in shells that aren't named, such as most elements' outer s, or in no orbital, as between the atoms. Most metals' empty p shells aren't projected on, so their neighbours' counts and shares take in part of that weight.", "The d shell of Np is wide enough to take in part of the neighbours' states, so its weight in the filled states and at the Fermi level can be too high.", "The remaining notes are on the crystal's structure and ground state.", "A partly filled 5f shell has several states in r²SCAN, and a calculation can end in one that is up to 0.1 eV per atom above the lowest, with another gap and another ranking of the magnetic orders. In our tests, r²SCAN's volumes for metals with moments on uranium, plutonium or americium ran from 6% too small to 15% too large.", "The ground state's moments on neptunium are the spins alone, without the orbital moments that spin–orbit coupling brings. The real moments on neptunium, and their order, may be quite different, and in many such metals they vanish.", "DFT can miss strong correlation in the 5f bands of neptunium, so the real states at the Fermi level may be quite different.", "The magnetic orders were compared without spin–orbit coupling, which is strong on Ru, and can change which is lowest.", "r²SCAN can give a metal moments that are too large, or that the real one lacks, and can choose the wrong order."], "values": {"filled_shells": {"Np 6d": {"electrons_per_atom": 2.5, "centre_eV": -2.65, "lower_mark_eV": -4.5, "upper_mark_eV": -0.8}, "Np 5f": {"electrons_per_atom": 4.0, "centre_eV": -0.95, "lower_mark_eV": -2.3, "upper_mark_eV": -0.3}, "Ru 4d": {"electrons_per_atom": 7.1, "centre_eV": -2.55, "lower_mark_eV": -4.5, "upper_mark_eV": -0.6}}, "states_at_the_fermi_level_per_eV_per_atom": 0.96, "mean_states_per_eV_per_atom_in_ranges_from_the_fermi_level": {"−1.5 to 0 eV": 1.87, "−0.3 to 0 eV": 1.54, "0 to 0.3 eV": 0.93, "0 to 1.5 eV": 1.41}, "shares_at_the_fermi_level_percent": {"Ru 4d": 46, "Np 5f": 37, "Np 6d": 10, "the rest": 6}, "states_at_the_fermi_level_per_eV_per_atom_of_its_element": {"Np 6d": 0.3, "Np 5f": 1.06, "Ru 4d": 0.67}}, "structure": {"origin_choice": 2, "cell": {"a": 7.508}, "sites": [["Np", "8a", 0.125, 0.125, 0.125], ["Ru", "16d", 0.5, 0.5, 0.5]], "relaxed_in": "r²SCAN", "starting_structure": "a measured one from the Crystallography Open Database"}, "ground_state": {"method": "r²SCAN", "program": "our DFT code", "energy_above_hull_meV_per_atom": 0, "magnetic_order": "ferrimagnetic"}, "notes_on_the_results": {"notes": ["Within 1.5 eV of the Fermi level the density of states, per eV and atom and averaged over about 0.1 eV, is highest (2.71) at −0.95 eV. It stays above half of that from −1.53 to −0.12 eV, which reaches beyond those 1.5 eV. Within 1.5 eV of the Fermi level it is lowest (0.84) at +0.40 eV."]}, "run_times": {"this_property": ["Our DFT code, r²SCAN single point with density of states (6 atoms, 8×8×8 k-mesh, 15×15×15 k-mesh for the density of states, spin-polarised): 56 s on 4 vCPUs (AMD EPYC)."]}}